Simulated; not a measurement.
{"formula": "MnPdSb4", "space_group": "P2/m", "property": "relaxed structure and formation energy", "method": {"name": "r²SCAN", "program": "dft", "known_error": "On magnetic metals in our tests, it missed measured formation enthalpies by 0.08 eV per atom and volumes by 2% on average. Its competing phases and elements may have used any of our builds. Put on one zero, their energies agreed within 0.13 meV per atom in nine of ten, but about one magnetic run in fifty ended in another state."}, "notes": ["A learned potential took the relaxation's first steps, and DFT finished it. No distortion of lower symmetry was looked for, except any that an order of spins or orbitals brings, so the crystal may be unstable against one.", "The values with spin–orbit coupling rest on a further run, with no atom moved and the spins started along c. All the others leave it out.", "The hull is built from a list of measured and predicted phases of these elements, in the same method. Most of those were relaxed by a learned potential and then loosely by DFT, which in a few left the potential's cell as it was.", "In our tests the cohesive energies of 22 transition metals missed by 0.4 eV per atom on average, and a compound carries its elements' errors in proportion.", "The states at the Fermi level are averaged over about 0.1 eV.", "A label such as Sb1 counts that element's sites, in the structure's order.", "The formation energy is relative to antiferromagnetic δ-Mn (lower in r²SCAN than its usual form), fcc Pd (ferromagnetic in r²SCAN, unlike the real metal; the moments lower that metal by about 10 meV per Pd atom) and rhombohedral Sb.", "Our list of phases has no other structure of this formula, so none was compared.", "r²SCAN can give a metal moments that are too large, or that the real one lacks, and can choose the wrong order."], "caution": "Some of these results are doubtful; see the notes after them.", "structure": {"cell": {"a": 5.494, "b": 3.948, "c": 6.66, "beta": 89.76}, "sites": [["Mn", "1a", 0, 0, 0], ["Pd", "1h", 0.5, 0.5, 0.5], ["Sb", "2m", 0.2042, 0, 0.6322], ["Sb", "2n", 0.2956, 0.5, 0.1356]], "relaxed_in": "r²SCAN", "before_relaxation": {"source": "a calculated one, made by putting other elements into a structure from the Materials Project or the Crystallography Open Database and relaxing it with the learned potential PET-OMat", "space_group": "P2/m", "cell": {"a": 5.924, "b": 3.351, "c": 6.681, "beta": 90.28}, "sites": [["Mn", "1a", 0, 0, 0], ["Pd", "1h", 0.5, 0.5, 0.5], ["Sb", "2m", 0.1805, 0, 0.6505], ["Sb", "2n", 0.3, 0.5, 0.1297]]}}, "values": {"formation_energy_eV_per_atom": -0.221, "energy_above_hull_meV_per_atom": 29, "cohesive_energy_eV_per_atom": 3.14, "band_gap_eV": 0.0, "states_at_fermi_level_per_eV_per_atom": 0.35, "unenhanced_sommerfeld_coefficient_mJ_per_K2_per_mol_of_atoms": 0.83, "density_g_per_cm3": 7.45, "volume_Å3_per_atom": 24.08, "magnetic_order": "antiferromagnetic", "kind_of_order_is_decided_in_this_method": true, "net_moment_μB_per_formula_unit": 0.0, "formation_energy_with_spin_orbit_eV_per_atom": -0.22, "band_gap_with_spin_orbit_eV": 0.0, "states_at_fermi_level_with_spin_orbit_per_eV_per_atom": 0.35, "dimensions_of_bonding": 3, "is_polar": false, "nearest_neighbours_Å": {"Pd–Sb": 2.68, "Mn–Sb": 2.69}, "neighbours": {"Mn": "6 Sb (2 at 2.69 and 4 at 2.71 Å) [octahedron, angles 87 to 93°]", "Pd": "6 Sb (2 at 2.68 and 4 at 2.70 Å) [octahedron, angles 86 to 94°]", "Sb1": "1 Mn at 2.69 Å, 2 Pd at 2.70 Å and 1 Sb at 2.86 Å", "Sb2": "1 Pd at 2.68 Å, 2 Mn at 2.71 Å and 1 Sb at 2.88 Å"}, "shortest_distances_of_other_pairs_Å": {"Mn–Mn": 3.95, "Pd–Pd": 3.95}, "lowest_mixture_of_other_formulas": [{"formula": "PdSb2", "space_group": "Pa-3", "share_of_atoms": 0.5, "formation_energy_eV_per_atom": -0.344, "structure_is_from": "the Materials Project"}, {"formula": "MnSb", "space_group": "P6_3/mmc", "share_of_atoms": 0.333, "formation_energy_eV_per_atom": -0.235, "structure_is_from": "the Materials Project"}, {"formula": "Sb", "share_of_atoms": 0.167}], "energy_above_that_mixture_meV_per_atom": 29}, "notes_on_the_results": {"notes": ["The crystal's relaxation moved far from the starting structure."]}, "run_times": {"relaxation_and_ground_state": ["The learned potential PET-OMat, first guess at the structure, which DFT may not use (6 atoms): 6 s on 4 vCPUs (Intel Xeon).", "r²SCAN single point, 18 runs (spin-polarised): from 12 s (6 atoms, 252 k-points, light settings) to 45 s (12 atoms, 112 k-points, light settings) on 4 vCPUs, summing to 7.2 min.", "r²SCAN single point (12 atoms, 336 k-points, spin-polarised): 19 s on 16 vCPUs (Intel Xeon).", "r²SCAN relaxation, 4 runs (spin-polarised): from 50 s (6 atoms, 280 k-points, 6 steps) to 2.0 min (6 atoms, 600 k-points, 5 steps) on 4 vCPUs (Intel Xeon), summing to 5.6 min.", "r²SCAN single point with band energies (12 atoms, 336 k-points, bands at 232 k-points, spin-polarised): 31 s on 16 vCPUs (AMD EPYC).", "r²SCAN single point with density of states (12 atoms, 72 k-points, 576-point k-mesh for the density of states, spin-polarised): 91 s on 4 vCPUs (Intel Xeon Platinum 8259CL).", "r²SCAN+SOC single point with density of states (12 atoms, 72 k-points, 576-point k-mesh for the density of states): 25 s on one H100 GPU.", "Together these used 71 vCPU-minutes and 25 s of an H100."]}}